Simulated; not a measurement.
{"series": "CHC(CH)N* → CHCCH* + N* on CoSi₂(111)", "what_changes": "the layer that covers the face", "about": "These values are gathered from the members' own records, and the series may have further members that aren't given here. A pair of members is compared in the methods that have both. The methods disagree on it if two put it in opposite orders, each by more than any stated margin, and it's otherwise too close to tell if one is within that margin. Signs are counted likewise. A percentage is null where the mean size is within the margin. Agreement between methods doesn't show that they're right.", "quantities": [{"quantity": "the top above the reactants, in eV", "methods_and_checks": ["Plane-wave PAW DFT. rev-vdW-DF2 made the structures and vibrations, from starts that learned potentials proposed, and r²SCAN+rVV10, optB88-vdW and RPBE are single points on those structures. optB88-vdW is close kin to rev-vdW-DF2, so their agreement shows little. RPBE has no dispersion, so it binds large fragments too weakly, to the slab and to each other. A star marks what is adsorbed. Energies are electronic, with no zero-point energy unless they say so. PET-MAD ran with D3 dispersion. A covered cell keeps its whole layer, and no barrier to getting through that is counted. Against 15 barriers of small molecules on Ru, Rh, Ir and NiAl, derived from measurements (three are those of functionals that match molecular beams, one of them RPBE), the mean absolute error was 0.41 eV (46% of the mean size) in rev-vdW-DF2, 0.50 (55%) in r²SCAN+rVV10, 0.35 (39%) in optB88-vdW and 0.16 (18%) in RPBE. On average rev-vdW-DF2 put the 7 from the gas 0.56 eV (77%) too low, the 5 splittings on the surface 0.29 eV (31%) too low and the 3 recombinations 0.28 eV (22%) too high. In rev-vdW-DF2, 29 differences between them of over 0.2 eV (0.87 on average) were 58% off, and 86% had the right sign. So rev-vdW-DF2 missed our pass mark (0.2 eV and 25%, with differences under 50% off and 85% right in sign). RPBE met it. Trends between faces are barely tested. No measured case had a halogen, a precursor or a large ligand, or was on Mo or a silicide. That check is of clean faces. Among spectators only two values were checked, water's binding among O on Ru and CO's barrier to burning among O on Rh (with 0.44 of a layer, against the measured 0.5), and the mean absolute error was 0.18 eV (20% of the mean size) in rev-vdW-DF2, 0.33 (37%) in r²SCAN+rVV10, 0.18 (21%) in optB88-vdW and 0.27 (30%) in RPBE. These are too few for a pass."], "members": [{"member": "none", "rev-vdW-DF2": 1.75, "r²SCAN+rVV10": 1.79, "optB88-vdW": 1.62, "RPBE": 1.82}, {"member": "Si*, 18 in the cell, or 16.1 a nm²", "note": "Its own record lists doubts.", "rev-vdW-DF2": 0.93, "r²SCAN+rVV10": 1.01, "optB88-vdW": 0.9, "RPBE": 0.98}], "agreement": {"margin": 0.05, "all methods but RPBE": {"on_each_member's_sign": {"agree": 2, "disagree": 0}, "on_each_pair's_order": {"agree": 1, "disagree": 0}}, "all methods": {"on_each_member's_sign": {"agree": 2, "disagree": 0}, "on_each_pair's_order": {"agree": 1, "disagree": 0}}, "r²SCAN+rVV10 against rev-vdW-DF2": {"on_each_member's_sign": {"agree": 2, "disagree": 0}, "on_each_pair's_order": {"agree": 1, "disagree": 0}, "mean_difference": 0.06, "mean_absolute_difference_as_percent_of_the_mean_size": 4.5, "mean_absolute_difference_in_changes_between_members_as_percent_of_their_mean_size": 4.9}, "optB88-vdW against rev-vdW-DF2": {"on_each_member's_sign": {"agree": 2, "disagree": 0}, "on_each_pair's_order": {"agree": 1, "disagree": 0}, "mean_difference": -0.08, "mean_absolute_difference_as_percent_of_the_mean_size": 6.0, "mean_absolute_difference_in_changes_between_members_as_percent_of_their_mean_size": 12.2}, "RPBE against rev-vdW-DF2": {"on_each_member's_sign": {"agree": 2, "disagree": 0}, "on_each_pair's_order": {"agree": 1, "disagree": 0}, "mean_difference": 0.06, "mean_absolute_difference_as_percent_of_the_mean_size": 4.5, "mean_absolute_difference_in_changes_between_members_as_percent_of_their_mean_size": 2.4}}}]}